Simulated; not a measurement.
{"formula": "Ca3Co(SeO3)4", "space_group": "I4_1/a", "property": "phonon spectrum", "method": {"name": "harmonic phonons by finite displacements in r²SCAN+U", "program": "The DFT code for the forces and phonopy 4.13 for the interpolation, with our own scripts for the force constants and sums", "known_error": "In our tests of r²SCAN on magnetic insulators, mostly with a U, the highest optical frequency at Γ, without any longitudinal shift, was typically 1% from the measured one and at worst 35% (17 crystals), and the entropy, which lacks the spins' part, up to 22% too low (4)."}, "notes": ["The force constants are from frozen waves at 4 distinct wavevectors, on a superlattice that is at least 15 Å across.", "The LO–TO splitting is from Born charges and ε∞ found by perturbation theory with PBEsol+U, on the crystal as relaxed in PBEsol+U, with a U of 3.32 eV on Co, so the longitudinal modes and the highest frequency are less sure than the rest.", "The sums over the modes are given whether or not the crystal survives to each temperature, and leave out anharmonicity, thermal expansion and the spins' part.", "An instability between the calculated wavevectors could be missed, as could a weak one to a uniform strain.", "The Debye temperature is that of a Debye spectrum with the same mean frequency, and can lie far from the usual one, which rests on the sound waves.", "The dispersion's lines are in the reciprocal axes of the conventional cell, and run from Γ up to the wave that doubles the primitive cell. A point with * is interpolated, which is least sure for the lowest branches, and can make a real mode imaginary. At ζ = 0 the longitudinal modes have their shift for that direction. Only the lowest and the highest modes are listed, and … stands for the rest.", "Wavevectors q are in the reciprocal axes of the conventional cell.", "The remaining notes are on the crystal's structure and ground state.", "In our tests on oxides, the gap in r²SCAN with a U missed measured ones by 0.5 eV on average, and was about as often too wide as too narrow.", "r²SCAN+U can choose the wrong magnetic order, or give one to a crystal that really has none."], "caution": "Some of these results are doubtful; see the notes after them.", "structure": {"origin_choice": 2, "cell": {"a": 7.589, "c": 22.575}, "sites": [["Ca", "4a", 0, 0.25, 0.125], ["Ca", "8e", 0, 0.25, 0.3009], ["Co", "4b", 0, 0.25, 0.625], ["Se", "16f", 0.1689, 0.0703, 0.4414], ["O", "16f", 0.0825, 0.446, 0.8752], ["O", "16f", 0.0991, 0.0599, 0.6746], ["O", "16f", 0.1283, 0.3948, 0.0306]], "relaxed_in": "r²SCAN+U (U = 2.3 eV on Co)", "starting_structure": "a calculated one from the Materials Project"}, "values": {"has_imaginary_modes": null, "highest_frequency_cm-1": 862, "optical_frequencies_at_gamma_cm-1": [32, 32, 51, 51, 66, 69, 69, 74, 74, 79, 80, 82, 82, 82, 97, 102, 102, 103, 106, 106, 106, 106, 112, 115, 122, 122, 130, 131, 131, 131, 136, 151, 154, 156, 156, 163, 163, 165, 165, 180, 182, 192, 192, 196, 196, 202, 215, 216, 216, 221, 221, 228, 235, 240, 245, 247, 257, 263, 263, 265, 265, 284, 284, 284, 287, 295, 295, 302, 305, 359, 360, 361, 361, 362, 362, 362, 381, 453, 454, 454, 456, 456, 464, 489, 501, 504, 504, 510, 511, 511, 513, 516, 517, 684, 684, 694, 694, 694, 713, 738, 745, 762, 762, 776, 776, 778, 779, 805, 830, 830, 840, 840, 840, 843, 849, 853, 862], "frequencies_at_zone_boundary_cm-1": {"q = (0, 0, 1)": [12, 12, 37, 37, 43, 43, 56, 56, 67, 67, 71, 71, 72, 72, 89, 89, 90, 90, 102, 102, 104, 104, 104, 104, 112, 112, 119, 119, 120, 120, 134, 134, 137, 137, 151, 151, 158, 158, 162, 162, 173, 173, 181, 181, 190, 190, 193, 193, 210, 210, 220, 220, 224, 224, 230, 230, 239, 239, 246, 246, 262, 262, 268, 268, 278, 278, 295, 295, 299, 299, 317, 317, 360, 360, 361, 361, 362, 362, 383, 383, 454, 454, 456, 456, 464, 464, 495, 495, 504, 504, 511, 511, 512, 512, 516, 516, 684, 684, 694, 694, 703, 703, 742, 742, 762, 762, 776, 776, 793, 793, 830, 830, 835, 835, 840, 840, 850, 850, 858, 858], "q = (1/2, 0, 1/2)": [33, 34, 41, 51, 55, 57, 64, 66, 66, 67, 74, 77, 78, 83, 83, 89, 92, 98, 100, 103, 104, 107, 108, 110, 112, 114, 116, 119, 124, 125, 129, 130, 132, 133, 138, 140, 161, 161, 164, 164, 165, 172, 175, 180, 181, 186, 194, 195, 200, 204, 211, 221, 227, 230, 236, 236, 246, 247, 251, 252, 261, 261, 269, 271, 279, 280, 290, 294, 294, 303, 307, 308, 353, 354, 356, 363, 365, 367, 372, 376, 454, 455, 458, 459, 459, 463, 486, 489, 505, 507, 513, 514, 514, 515, 525, 526, 690, 691, 698, 701, 708, 716, 742, 742, 766, 768, 773, 777, 782, 795, 808, 821, 835, 836, 838, 843, 849, 849, 854, 859], "q = (1/2, 1/2, 0)": [41, 41, 51, 51, 58, 58, 64, 64, 69, 69, 72, 72, 75, 75, 82, 82, 83, 83, 97, 97, 109, 109, 112, 112, 118, 118, 125, 125, 127, 127, 129, 129, 138, 138, 149, 149, 152, 152, 157, 157, 168, 168, 185, 185, 188, 188, 194, 194, 203, 203, 206, 206, 226, 226, 238, 238, 239, 239, 243, 243, 269, 269, 271, 271, 287, 287, 291, 291, 296, 296, 304, 304, 352, 352, 360, 360, 360, 360, 370, 370, 453, 453, 463, 463, 464, 464, 481, 481, 504, 504, 517, 517, 520, 520, 524, 524, 696, 696, 697, 697, 708, 708, 744, 744, 768, 768, 773, 773, 794, 794, 805, 805, 840, 840, 841, 841, 851, 851, 851, 851]}, "dispersion_cm-1": {"(ζ, 0, 0)": {"ζ = 0": [0, 0, 0, 32, 32, 51, 52, 66, 69, 69, 74, 79, 80, 81, 82, 82, 82, 97, 102, 103, "…", 843, 843, 849, 853, 862], "ζ = 1/2*": [25, 37, 49, 49, 55, 56, 62, 64, 66, 66, 74, 77, 78, 83, 86, "…", 844, 847, 851, 853, 859], "ζ = 1": [12, 12, 37, 37, 43, 43, 56, 56, 67, 67, 71, 71, 72, 72, 89, 89, 90, 90, 103, 103, 104, 104, 104, 104, 112, 112, 119, 119, 120, 120, "…", 830, 830, 835, 835, 840, 840, 850, 850, 858, 858]}, "(ζ, ζ, 0)": {"ζ = 0": [0, 0, 0, 32, 32, 51, 52, 66, 69, 69, 74, 79, 80, 81, 82, 82, 82, 97, 102, 103, "…", 843, 843, 849, 853, 862], "ζ = 1/4*": [26, 31, 43, 48, 52, 56, 60, 66, 67, 69, 74, 74, 75, 77, 80, "…", 843, 847, 849, 853, 859], "ζ = 1/2": [41, 41, 51, 51, 58, 58, 64, 64, 69, 69, 72, 72, 75, 75, 82, 82, 83, 83, 97, 97, 109, 109, 112, 112, 118, 118, 125, 125, 127, 127, "…", 805, 805, 840, 840, 841, 841, 851, 851, 851, 851]}, "(0, 0, ζ)": {"ζ = 0": [0, 0, 0, 32, 32, 51, 51, 66, 69, 69, 74, 74, 79, 80, 82, 82, 82, 97, 102, 102, 103, 106, 106, 106, "…", 840, 848, 849, 853, 862], "ζ = 1/2*": [9, 9, 33, 33, 36, 50, 50, 62, 64, 64, 69, 74, 74, 81, 86, 86, 89, 94, 102, 102, 104, 105, "…", 840, 840, 849, 849, 855, 861], "ζ = 1": [12, 12, 37, 37, 43, 43, 56, 56, 67, 67, 71, 71, 72, 72, 89, 89, 90, 90, 103, 103, 104, 104, 104, 104, 112, 112, 119, 119, 120, 120, "…", 830, 830, 835, 835, 840, 840, 850, 850, 858, 858]}}, "density_of_states": {"bin_width_cm-1": 50, "percent_of_modes": [3, 13, 14, 10, 9, 9, 2, 7, 0, 7, 7, 0, 0, 3, 4, 5, 6, 2]}, "mean_frequency_cm-1": 342, "mean_frequency_by_element_cm-1": {"Ca": 200, "Co": 205, "Se": 250, "O": 420}, "debye_temperature_of_the_mean_frequency_K": 657, "widest_gap_cm-1": 158, "branch_groups": [{"branches": 72, "range_cm-1": [0, 333], "kinetic_energy_percent": {"O": 44, "Se": 24, "Ca": 24}}, {"branches": 8, "range_cm-1": [350, 385], "kinetic_energy_percent": {"O": 84, "Se": 12}}, {"branches": 6, "range_cm-1": [453, 465], "kinetic_energy_percent": {"O": 83, "Se": 13}}, {"branches": 10, "range_cm-1": [481, 526], "kinetic_energy_percent": {"O": 83, "Se": 11}}, {"branches": 6, "range_cm-1": [684, 723], "kinetic_energy_percent": {"O": 84, "Se": 16}}, {"branches": 2, "range_cm-1": [738, 745], "kinetic_energy_percent": {"O": 85, "Se": 15}}, {"branches": 16, "range_cm-1": [762, 862], "kinetic_energy_percent": {"O": 86, "Se": 14}}], "zero_point_energy_meV_per_atom": 63.7, "vibrational_free_energy_meV_per_atom": {"50 K": 63, "100 K": 60, "200 K": 47, "298 K": 26, "600 K": -74, "1000 K": -263}, "vibrational_entropy_J_per_K_mol_atoms": {"50 K": 2.8, "100 K": 8.0, "200 K": 17.0, "298 K": 24.1, "600 K": 39.0, "1000 K": 51.1}, "isochoric_heat_capacity_J_per_K_mol_atoms": {"50 K": 4.9, "100 K": 10.1, "200 K": 16.0, "298 K": 19.2, "600 K": 23.0, "1000 K": 24.2}, "isochoric_specific_heat_at_298_K_J_per_g_K": 0.56, "mean_on_site_force_constant_N_per_m": {"Ca": 112, "Co": 201, "Se": 576, "O": 233}, "rms_displacement_along_one_axis_at_298_K_Å": null, "rms_displacement_along_one_axis_at_0_K_Å": null, "rms_displacement_by_axis_at_298_K_Å": null}, "ground_state": {"method": "r²SCAN+U", "program": "dft", "energy_above_hull_meV_per_atom": 0, "magnetic_order": "ferromagnetic", "kind_of_order_is_decided_in_this_method": false}, "notes_on_the_results": {"notes": ["The mode of 12 cm⁻¹ at the zone-boundary point q = (0, 0, 1) is within the calculation's noise of zero, and so might be imaginary.", "The optical frequencies at Γ are without the shift of the longitudinal modes, which takes none above the highest.", "The zone's boundary is listed only where a wave doubles the cell. The softest mode there has 31% of its kinetic energy on Se, 30% on O, 26% on Ca and 13% on Co, and moves the atoms mostly perpendicular to c. Ca moves furthest.", "A mode at Γ or on the zone's boundary is too soft, beside the calculation's noise, to be sure of its frequency or that it's real, so the displacements are unsettled and may be far off, and the sums at 50 to 200 K are less sure than the rest.", "The forces are those of its calculated ferromagnetic order at 0 K.", "The remaining notes are on the crystal's structure and ground state.", "The magnetic order is undecided, since the lowest states are too close to rank with confidence.", "The gap depends on the order: in r²SCAN+U and on the same k-points, another state, with opposed spins and no net moment, has a gap that is 0.06 eV wider."]}, "run_times": {"this_property": ["r²SCAN+U single point, 139 runs (spin-polarised): from 54 s (40 atoms, 4×4×4 k-mesh) to 9.1 min (80 atoms, 32 k-points) on 16 vCPUs (AMD EPYC), summing to 11 h.", "PBEsol+U single point, 3 runs (40 atoms, spin-polarised): from 11 s (3×3×3 k-mesh) to 24 s (75 k-points) on 16 vCPUs (AMD EPYC), summing to 55 s.", "PBEsol+U search for the lowest filling of the orbitals (40 atoms, 9 k-points, spin-polarised, light settings): 55 s on 16 vCPUs (AMD EPYC).", "PBEsol+U relaxation (40 atoms, 3×3×3 k-mesh, spin-polarised, 5 steps): 22 s on 16 vCPUs (AMD EPYC).", "PBEsol+U single point with band energies, 3 runs (40 atoms, 75 k-points, spin-polarised): from 48 s (bands at 30 k-points) to 63 s (bands at 36 k-points) on 16 vCPUs (AMD EPYC), summing to 2.7 min.", "PBEsol+U DFPT permittivity and Born charges with their ground state (40 atoms, 3×3×3 k-mesh, spin-polarised): 15 min on 16 vCPUs (AMD EPYC).", "phonopy, phonon spectrum and thermal properties from given force constants (40 atoms): 36 s on 4 vCPUs (Intel Xeon).", "phonopy, phonon density of states from given force constants (40 atoms): 13 s on 4 vCPUs (Intel Xeon).", "phonopy, phonon dispersion from given force constants (40 atoms): 3 s on 4 vCPUs (Intel Xeon).", "Together these used 178 vCPU-hours."]}}